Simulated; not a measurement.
{"formula": "NpSb", "space_group": "Fm-3m", "property": "relaxed structure and formation energy", "method": {"name": "r²SCAN+rVV10", "program": "dft", "known_error": "On compounds of Pa to Cm in our tests, with or without rVV10, it missed over 50 measured formation enthalpies by 0.07 to 0.08 eV per atom and 147 volumes by 2.2% on average."}, "notes": ["A learned potential took the relaxation's first steps, and DFT finished it. No distortion of lower symmetry was looked for, except any that an order of spins or orbitals brings, so the crystal may be unstable against one.", "The values with spin–orbit coupling rest on a further run, with no atom moved and the spins started along c. All the others leave it out. With Pa to Cm we haven't tested the coupling's effect on the formation energy, which can differ much between functionals.", "The hull is built from a list of measured and predicted phases of these elements, in the same method. Most of those were relaxed by a learned potential and then loosely by DFT, which in a few left the potential's cell as it was.", "In our tests the cohesive energies of Th to Cm missed by up to 1 eV per atom.", "The states at the Fermi level are averaged over about 0.1 eV.", "The formation energy is relative to α-Np and rhombohedral Sb.", "A partly filled 5f shell has several states in r²SCAN, and a calculation can end in one that is up to 0.1 eV per atom above the lowest, with another gap and another ranking of the magnetic orders. In our tests, r²SCAN's volumes for metals with moments on uranium, plutonium or americium ran from 6% too small to 15% too large.", "The moments on neptunium are the spins alone, without the orbital moment, which opposes the spin and is usually as large or larger. The real moments on neptunium, and their order, may be quite different, and in many such metals they vanish.", "Neptunium has no stable isotope, so this crystal is radioactive.", "r²SCAN+rVV10 can give a metal moments that are too large, or that the real one lacks, and can choose the wrong order."], "caution": "Some of these results are doubtful; see the notes after them.", "values": {"formation_energy_eV_per_atom": -0.881, "energy_above_hull_meV_per_atom": 0, "cohesive_energy_eV_per_atom": 4.74, "band_gap_eV": 0.0, "states_at_fermi_level_per_eV_per_atom": 0.2, "unenhanced_sommerfeld_coefficient_mJ_per_K2_per_mol_of_atoms": 0.46, "density_g_per_cm3": 9.48, "volume_Å3_per_atom": 31.42, "magnetic_order": "ferromagnetic", "kind_of_order_is_decided_in_this_method": false, "net_moment_μB_per_formula_unit": 3.97, "formation_energy_with_spin_orbit_eV_per_atom": -0.818, "band_gap_with_spin_orbit_eV": 0.0, "states_at_fermi_level_with_spin_orbit_per_eV_per_atom": 0.19, "dimensions_of_bonding": 3, "is_polar": false, "nearest_neighbours_Å": {"Np–Sb": 3.16}, "neighbours": {"Np": "6 Sb at 3.16 Å [octahedron]", "Sb": "6 Np at 3.16 Å [octahedron]"}, "lowest_mixture_of_other_formulas": [{"formula": "Np4Sb5", "space_group": "P6_3/mcm", "share_of_atoms": 0.562, "formation_energy_eV_per_atom": -0.795, "structure_is_from": "Alexandria"}, {"formula": "Np4Sb3", "space_group": "I-43d", "share_of_atoms": 0.438, "formation_energy_eV_per_atom": -0.858, "structure_is_by_analogy": true}]}, "measured": ["Measured at an unlisted temperature: a = 6.254 Å (Lander and Mueller, Physical Review B 10, 1994, 1974; COD 1538581). The relaxed volume is 2.8% larger.", "The measured magnetic order is antiferromagnetic, in a type-I pattern, by neutron diffraction, on a polycrystal (Aldred et al., Physical Review B, 1974).", "The measured ordered moment of its Np atoms is 2.5 μB, by neutron diffraction, on a polycrystal (Aldred et al., Physical Review B, 1974). In Np the orbital moment opposes the spin and is often the larger, so the measured moment can't be compared with a calculated spin, and any nearness of the two is chance.", "The measured Néel temperature is 207 K, on a polycrystal (Aldred et al., Physical Review B, 1974).", "A real order can be non-collinear, or repeat over a longer distance than any of the few arrangements that are calculated.", "An ordered moment that is measured by neutrons includes the orbital part, and in an antiferromagnet is lowered by zero-point fluctuations of the spins, while a calculated one is the spin within a sphere.", "Measured: volume 30.58 Å³/atom (diffraction)."], "structure": {"cell": {"a": 6.311}, "sites": [["Np", "4a", 0, 0, 0], ["Sb", "4b", 0.5, 0.5, 0.5]], "relaxed_in": "r²SCAN+rVV10", "before_relaxation": {"source": "a measured one from the Crystallography Open Database", "space_group": "Fm-3m", "cell": {"a": 6.254}, "sites": [["Np", "4a", 0, 0, 0], ["Sb", "4b", 0.5, 0.5, 0.5]]}}, "notes_on_the_results": {"notes": ["Learned potentials relaxed some other structures of this formula and put them higher, and DFT didn't calculate them. The nearest are in space groups P4/mmm and Pm-3m, and are estimated to lie about 120 and 145 meV per atom higher.", "The relaxed crystal is itself among the listed phases, one from the Materials Project, and the Materials Project or the COD lists a sample in its space group.", "The magnetic order is undecided, since an order that lay near or below parallel spins in rougher runs has no final run on this structure.", "A distortion to a lower symmetry strains the crystal by up to 0.4%, which is averaged out in the structure that is given.", "Its electrons could fill whole bands, but these overlap the next by at least 0.97 eV. DFT can miss strong correlation in the 5f bands of neptunium, so the real states at the Fermi level may be quite different."]}, "run_times": {"relaxation_and_ground_state": ["r²SCAN+rVV10 single point, 6 runs (spin-polarised): from 6 s (2 atoms, 5×5×5 k-mesh) to 68 s (2 atoms, 15×15×15 k-mesh) on 4 vCPUs (AMD EPYC), summing to 2.5 min.", "r²SCAN+rVV10 single point, 4 runs (8 atoms, spin-polarised): from 22 s (432 k-points, light settings) to 54 s (392 k-points) on 16 vCPUs (AMD EPYC), summing to 2.4 min.", "r²SCAN+rVV10 relaxation (2 atoms, 12×12×12 k-mesh, spin-polarised, 4 steps): 38 s on 4 vCPUs (AMD EPYC).", "r²SCAN+rVV10 relaxation, 7 runs (spin-polarised): from 17 s (2 atoms, 15×15×15 k-mesh, 4 steps) to 1.7 min (4 atoms, 1,694 k-points, 4 steps) on 16 vCPUs (AMD EPYC), summing to 6.2 min.", "r²SCAN+rVV10 single point with band energies (2 atoms, 15×15×15 k-mesh, bands at 307 k-points, spin-polarised): 26 s on 16 vCPUs (AMD EPYC).", "r²SCAN+rVV10 single point with density of states (2 atoms, 13×13×13 k-mesh, spin-polarised): 40 s on 4 vCPUs (AMD EPYC).", "r²SCAN+rVV10+SOC single point with density of states (2 atoms, 13×13×13 k-mesh): 51 s on 16 vCPUs (AMD EPYC).", "Together these used 2.9 vCPU-hours."]}}